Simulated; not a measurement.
{"formula": "CuRhSnSe4", "space_group": "Imma", "property": "band gap under pressure", "method": {"name": "r²SCAN, from cells of slightly less and more volume with the shape and atoms relaxed, at 0 K", "program": "dft", "known_error": "In our tests of r²SCAN on nine mostly stiff crystals without moments, the gap's dE/d ln V was on average 1.0 eV from the measured one and its dE/dP 7 meV per GPa, though a soft crystal's error per GPa can be many times that."}, "notes": ["The slopes leave out spin–orbit coupling, which can change them.", "The remaining notes are on the crystal's structure and ground state.", "r²SCAN puts Cu's and Ag's filled d levels too high, so such a compound's gap is typically 0.6 to 1.1 eV too narrow, and can close."], "caution": "Some of these results are doubtful; see the notes after them.", "values": {"gap_slope_with_pressure_meV_per_GPa": 0.7, "gap_slope_with_log_volume_eV": -0.06, "least_direct_gap_slope_with_log_volume_eV": -0.63, "hydrostatic_bulk_modulus_GPa": 79.3}, "structure": {"cell": {"a": 7.577, "b": 7.557, "c": 10.631}, "sites": [["Cu", "4e", 0, 0.25, 0.6197], ["Rh", "4a", 0, 0, 0], ["Sn", "4c", 0.25, 0.25, 0.25], ["Se", "8h", 0, 0.0025, 0.7641], ["Se", "8i", 0.2228, 0.25, 0.9994]], "relaxed_in": "r²SCAN", "starting_structure": "a guess, made by putting other elements into another crystal's structure, and relaxing or resizing it with learned potentials"}, "ground_state": {"method": "r²SCAN", "program": "dft", "energy_above_hull_meV_per_atom": 0, "band_gap_eV": 0.42, "band_gap_with_spin_orbit_eV": 0.41, "magnetic_order": "none"}, "notes_on_the_results": {"notes": ["With 2% less and more volume (steps of 0.02 in ln V), and the shape and atoms relaxed, the pressure changes by +1.67 and −1.50 GPa, which is a bulk modulus of 79.3 GPa. Each 1% of volume changes a by 0.36%, b by 0.32% and c by 0.32%.", "The r²SCAN gap changes by +1 meV when squeezed and by −1 meV when stretched, so dE/d ln V is −0.06 eV and dE/dP is 0.7 meV per GPa.", "The least direct gap changes by +12 meV when squeezed and by −13 meV when stretched, so its dE/d ln V is −0.63 eV and its dE/dP is 7.9 meV per GPa.", "A slope of under 1 eV in the volume is within the method's error, so even its sign is unsure."]}, "run_times": {"this_property": ["r²SCAN relaxation in a fixed cell, 6 runs (14 atoms, 5×5×5 k-mesh): from 10 s (1 step) to 20 s (5 steps) on 16 vCPUs (AMD EPYC), summing to 88 s.", "r²SCAN single point with band energies, 3 runs (14 atoms, bands at 19 k-points): from 20 s (72 k-points) to 21 s (4×4×4 k-mesh) on 4 vCPUs (AMD EPYC), summing to 61 s.", "Together these used 28 vCPU-minutes."]}}